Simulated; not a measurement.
{"formula": "FeSb2F12", "space_group": "P-1", "property": "orbital make-up of the electronic states", "method": {"name": "r²SCAN+U+rVV10 (U = 2.5 eV on Fe), with Löwdin's projections of the states", "program": "our DFT code", "known_error": "In our tests on eleven compounds of Cr to Ni, VASP's U, which acts on other orbitals than our DFT code's, gave the d states 1 to 9 points more of the valence edge, in one made the lowest empty state another band's, and moved the d states' centre up by up to 0.4 eV and the anion's p down by up to 0.6 in the five where those were compared, while another choice of orbitals often changes a share by 10 to 60% of itself."}, "notes": ["Our DFT code projects the states on free atoms' orbitals, made orthogonal by Löwdin's method, and our own script averages over energy, so counts and shares are approximate.", "A shell's centre is the mean energy of the middle 80% of its filled states, over all its element's atoms, and its marks are the means around their 10% and 90% points. Its count includes its share of the bonds, so a formally empty shell has one too.", "What a shell has below the lowest energy that is counted, as in the 2s bands of N, O and F, is left out, so its count can be short.", "Energies are from the valence-band top, and states are counted down to −12 eV, or −17 for Sb 5s. A shell may have gaps between its marks, so its centre is a mean and needn't be a level. Weight in a distant band can pull a mark far out, and the centre too.", "The U lowers the filled states of the shell that it acts on and raises the empty ones, so these figures depend on its size.", "The shares of the highest filled and the lowest empty state are means over any states that are degenerate with them. Those within 0.3 eV can differ, since a flatter band nearby can outweigh that state.", "The rest of the states lies in shells that aren't named, such as most elements' outer s, or in no orbital, as between the atoms. Most metals' empty p shells aren't projected on, so their neighbours' counts and shares take in part of that weight.", "These states are calculated without spin–orbit coupling, which would split Sb 5p.", "The remaining notes are on the crystal's structure and ground state.", "In our tests on five chlorides and bromides, the gap in r²SCAN with a U was up to 1.5 eV too narrow. We have tested no fluoride, whose gap may be several eV too narrow.", "r²SCAN+U+rVV10 can choose the wrong magnetic order, or give one to a crystal that really has none."], "caution": "The crystal's structure or ground state is in some doubt; see the notes after the results.", "values": {"filled_shells": {"Fe 3d": {"electrons_per_atom": 6.1, "centre_eV": -3.28, "lower_mark_eV": -6.6, "upper_mark_eV": -0.3}, "Sb 5s": {"electrons_per_atom": 0.6, "centre_eV": -10.13, "lower_mark_eV": -10.2, "upper_mark_eV": -8.6}, "Sb 5p": {"electrons_per_atom": 0.8, "centre_eV": -6.75, "lower_mark_eV": -7.5, "upper_mark_eV": -4.7}, "F 2p": {"electrons_per_atom": 5.6, "centre_eV": -4.78, "lower_mark_eV": -7.4, "upper_mark_eV": -3.4}}, "shares_within_0.3_eV_of_the_valence_band_top_percent": {"Fe 3d": 94, "F 2p": 5}, "shares_within_0.3_eV_of_the_conduction_band_bottom_percent": {"Sb 5s": 44, "F 2p": 28, "Sb 5p": 1, "Fe 3d": 1, "the rest": 26}, "shares_of_the_highest_filled_state_percent": {"Fe 3d": 94, "F 2p": 5}, "shares_of_the_lowest_empty_state_percent": {"Sb 5s": 44, "F 2p": 27, "the rest": 29}}, "structure": {"cell": {"a": 4.954, "b": 5.42, "c": 8.497, "alpha": 74.9, "beta": 90.57, "gamma": 63.67}, "sites": [["Fe", "1a", 0, 0, 0], ["Sb", "2i", 0.2622, 0.5118, 0.7313], ["F", "2i", 0.0329, 0.2579, 0.4511], ["F", "2i", 0.0056, 0.728, 0.8706], ["F", "2i", 0.0637, 0.2715, 0.7947], ["F", "2i", 0.4665, 0.7392, 0.0618], ["F", "2i", 0.464, 0.7404, 0.3708], ["F", "2i", 0.4546, 0.7427, 0.7151]], "relaxed_in": "r²SCAN+U+rVV10 (U = 2.5 eV on Fe)", "starting_structure": "a guess, made by putting other elements into another crystal's structure, and relaxing or resizing it with learned potentials"}, "ground_state": {"method": "r²SCAN+U+rVV10", "program": "our DFT code", "energy_above_hull_meV_per_atom": 0, "magnetic_order": "antiferromagnetic"}, "notes_on_the_results": {"notes": ["The remaining notes are on the crystal's structure and ground state.", "The electrons with a U may settle in several states, and this is the lowest that a search found in this cell."]}, "run_times": {"this_property": ["Our DFT code, r²SCAN+U+rVV10 single point with density of states (30 atoms, 54 k-points, 504-point k-mesh for the density of states, spin-polarised): 4.0 min on 16 vCPUs (AMD EPYC)."]}}